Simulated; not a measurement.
{"property": "energy of a planar fault", "host": "AlN", "host_structure": "wurtzite", "fault": "I2 stacking fault on (0 0 0 1)", "condition": "2×10²⁰ free electrons per cm³", "series": ["The I2 stacking fault on (0 0 0 1) in wurtzite AlN, by free carriers"], "definition": "The energy is the excess over the perfect crystal, for each unit of the fault's area. The carriers have a uniform background of opposite charge in place of dopants, in the neutral crystal's lattice. The smearing weakens their binding, and a deep level can draw only on the carriers of this short cell.", "method": "r²SCAN, with plane waves and PAW, in a periodic cell of 40 atoms with no vacuum, and one fault in its 50 Å. The stacking defines the structure, so none was searched for. The atoms and the cell relaxed along the normal, keeping the threefold symmetry. The plane waves faded out smoothly about a cutoff of 510 eV, with Gaussian smearing of 0.1 eV, and energies are taken to zero width. It was relaxed on 16×16×1 (generalised) k-points, and its energy is on 33×33×3 (generalised). The DFT code's search for lower electronic states ran on each final structure, and included magnetic ones. HSE06, PBEsol and LDA repeated it as single points on r²SCAN's structures, at 480, 480 and 480 eV. The structures were scaled by 1.002 for PBEsol and 0.994 for LDA, which brings the pure host to that functional's own volume. HSE06 took the coarser mesh, and its energies add r²SCAN's change from that to the finer one. There is no spin–orbit coupling, and no vibration or temperature. Neighbours are listed out to 2.30 Å, or to 1.22 times the nearest one's distance if that is more.", "known_errors": "Against measured intrinsic, I2 and single Shockley faults in 20 semiconductors, the median error was 10% (6 mJ/m²) in r²SCAN, 11% in HSE06, 18% in PBEsol and 29% in LDA. r²SCAN missed by a factor of 1.7 to 4.6 in ZnO, where it was low, and in GaN, InN, BeO, ZnS and ZnSe, where it was high. Other stackings' energies weren't checked. Cells half as long again moved 14 faults' energies by 1.2 mJ/m² (0.5%) on average, and at most by 9 (2.5%). The effect of strain or of carriers hasn't been checked against measurements.", "fault_energy_mJ_per_m2": {"r2SCAN": 157, "HSE06": 166, "PBEsol": 142, "LDA": 118}, "agreement": "The methods agree on the sign. They span 48, or 33% of their mean size.", "at_the_fault_r2SCAN": {"energy_for_each_cell_of_the_plane_meV": 81.8, "area_of_that_cell_ang2": 8.36, "on_the_coarser_mesh_mJ_per_m2": 159, "expansion_along_the_normal_ang": 0.046, "layers_by_cubic_or_hexagonal_stacking": "hhhhhhhhhcchhhhhhhhh", "nearest_inequivalent_atoms": [{"element": "N", "height_ang": -5.31, "stacking": "hexagonal", "neighbours_ang": "4 Al at 1.892", "bader_charge_e": -2.5}, {"element": "Al", "height_ang": -4.71, "stacking": "hexagonal", "neighbours_ang": "4 N at 1.892", "bader_charge_e": 2.5}, {"element": "N", "height_ang": -2.82, "stacking": "hexagonal", "neighbours_ang": "4 Al at 1.892", "bader_charge_e": -2.5}, {"element": "Al", "height_ang": -2.21, "stacking": "cubic", "neighbours_ang": "3 N at 1.893, 1 N at 1.902", "bader_charge_e": 2.5}, {"element": "N", "height_ang": -0.31, "stacking": "cubic", "neighbours_ang": "3 Al at 1.894, 1 Al at 1.902", "bader_charge_e": -2.51}, {"element": "Al", "height_ang": 0.3, "stacking": "cubic", "neighbours_ang": "3 N at 1.894, 1 N at 1.911", "bader_charge_e": 2.49}, {"element": "N", "height_ang": 2.21, "stacking": "cubic", "neighbours_ang": "3 Al at 1.889, 1 Al at 1.911", "bader_charge_e": -2.51}, {"element": "Al", "height_ang": 2.8, "stacking": "hexagonal", "neighbours_ang": "3 N at 1.889, 1 N at 1.906", "bader_charge_e": 2.49}, {"element": "N", "height_ang": 4.71, "stacking": "hexagonal", "neighbours_ang": "3 Al at 1.885, 1 Al at 1.906", "bader_charge_e": -2.5}, {"element": "Al", "height_ang": 5.29, "stacking": "hexagonal", "neighbours_ang": "3 N at 1.885, 1 N at 1.905", "bader_charge_e": 2.5}]}, "perfect_crystal_r2SCAN": {"space_group": "P6_3mc (186)", "unstrained_cell_to_which_the_indices_refer": {"a_ang": 3.107, "b_ang": 3.107, "c_ang": 4.979, "alpha": 90.0, "beta": 90.0, "gamma": 120.0}, "bulk_modulus_at_fixed_shape_and_sites_GPa": 211, "unstrained_gap_eV": 4.91, "atoms": [{"element": "N", "neighbours_ang": "3 Al at 1.888, 1 Al at 1.900", "bader_charge_e": -2.5}, {"element": "Al", "neighbours_ang": "3 N at 1.888, 1 N at 1.900", "bader_charge_e": 2.5}]}, "structure_r2SCAN": {"space_group": "R3m (160)", "cell_ang": [[3.107, 0.0, 0.0], [1.554, 2.691, 0.0], [-1.554, -0.897, 49.835]], "atoms_ang": ["Al 0.000 0.000 -0.030", "N 0.000 0.000 1.869", "Al 1.554 0.897 2.460", "N 1.554 0.897 4.358", "Al 0.000 0.000 4.951", "N 0.000 0.000 6.847", "Al 1.554 0.897 7.442", "N 1.554 0.897 9.337", "Al 0.000 0.000 9.934", "N 0.000 0.000 11.828", "Al 1.554 0.897 12.426", "N 1.554 0.897 14.319", "Al 0.000 0.000 14.919", "N 0.000 0.000 16.811", "Al 1.554 0.897 17.413", "N 1.554 0.897 19.303", "Al 0.000 0.000 19.908", "N 0.000 0.000 21.798", "Al 1.554 0.897 22.404", "N 1.554 0.897 24.306", "Al 3.107 1.794 24.913", "N 3.107 1.794 26.825", "Al 0.000 0.000 27.417", "N 0.000 0.000 29.323", "Al 3.107 1.794 29.901", "N 3.107 1.794 31.807", "Al 0.000 0.000 32.388", "N 0.000 0.000 34.292", "Al 3.107 1.794 34.874", "N 3.107 1.794 36.777", "Al 0.000 0.000 37.361", "N 0.000 0.000 39.263", "Al 3.107 1.794 39.849", "N 3.107 1.794 41.751", "Al 0.000 0.000 42.338", "N 0.000 0.000 44.238", "Al 3.107 1.794 44.827", "N 3.107 1.794 46.726", "Al 0.000 0.000 47.316", "N 0.000 0.000 49.215"]}, "run_times": ["r²SCAN relaxation of the perfect crystal, in the DFT code (4 atoms): 10 s on 8 vCPUs (AMD EPYC).", "r²SCAN relaxation of a fault, with single points of it and of the perfect crystal, in the DFT code (40 atoms): 346 s on 16 vCPUs (AMD EPYC).", "HSE06 single points on r²SCAN's structures, in the DFT code (40 atoms): 1,238 s on 16 vCPUs (Intel Xeon).", "PBEsol search for the perfect crystal's volume, in the DFT code (4 atoms): 4 s on 8 vCPUs (AMD EPYC).", "PBEsol single points on r²SCAN's structures, in the DFT code (40 atoms): 259 s on 32 vCPUs (AMD EPYC 9755).", "LDA search for the perfect crystal's volume, in the DFT code (4 atoms): 4 s on 8 vCPUs (AMD EPYC).", "LDA single points on r²SCAN's structures, in the DFT code (40 atoms): 442 s on 16 vCPUs (Intel Xeon 6975P-C)."]}